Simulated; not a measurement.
{"formula": "Ti2Fe3As2", "space_group": "R3m", "property": "band gap", "method": {"name": "HSE06, without phonons or spin–orbit coupling, but for the values that name the coupling", "program": "dft", "known_error": "In our tests on eight compounds of Cr, Fe, Co or Ni without moments, HSE06's gap was always wider than the measured one, by 0.5 to 2.3 eV, about as much as it lay above plain r²SCAN's."}, "notes": ["HSE06's band edges were sought on its k-mesh, at points where the ground state's bands lie at or near their edges, and where its own levels pointed to a narrower gap. So a place that symmetry doesn't fix is usually taken from those bands, and is only rough.", "Coordinates of k are in the reciprocal axes of the conventional cell.", "The remaining notes are on the crystal's structure and ground state.", "r²SCAN puts the magnetic metals Cr, Fe and Co too low in energy beside many of their compounds, so one that has been made can seem unstable, most of all where that element is among its competing phases."], "structure": {"cell": {"a": 4, "c": 19.48}, "sites": [["Ti", "3a", 0, 0, 0], ["Ti", "3a", 0, 0, 0.4894], ["Fe", "3a", 0, 0, 0.1237], ["Fe", "3a", 0, 0, 0.617], ["Fe", "3a", 0, 0, 0.8718], ["As", "3a", 0, 0, 0.2503], ["As", "3a", 0, 0, 0.7419]], "relaxed_in": "r²SCAN", "starting_structure": "a calculated one from the Open Quantum Materials Database"}, "values": {"band_gap_eV": 1.74, "gap_type": "indirect", "valence_top_at": "Γ", "conduction_bottom_at": "near k = (0.29, 0, 1.25)", "least_direct_gap_eV": 1.83, "least_direct_gap_at": "Γ", "band_gap_with_spin_orbit_eV": 1.73}, "ground_state": {"method": "r²SCAN", "program": "dft", "energy_above_hull_meV_per_atom": 227, "band_gap_eV": 0.97, "magnetic_order": "none"}, "notes_on_the_results": {"notes": ["The gap with spin–orbit coupling is HSE06's, less the 0.01 eV that the coupling takes from the gap in r²SCAN on this structure."]}, "run_times": {"this_property": ["HSE06 single point with band energies (7 atoms, 196 k-points, bands at 6 k-points): 31 s on 16 vCPUs (AMD EPYC).", "r²SCAN+SOC single point with band energies (7 atoms, 196 k-points, with a search for the band edges over many further k-points): 14 s on 16 vCPUs (AMD EPYC).", "Together these used 12 vCPU-minutes.", "Of these, the runs added for a study of the band edges with spin–orbit coupling (methods run: r²SCAN+SOC) used 3.7 vCPU-minutes.", "A calculation may also rest on runs that weren't added for it."]}}